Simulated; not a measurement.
{"step": "Co(CO)2(NO)* → Co(CO)(NO)* + CO*", "face": "CoSi₂(111)", "about": "Part of a network of reactions for the thermal atomic layer deposition of CoSi2 on itself. The slab was cut from the crystal at rev-vdW-DF2's lattice (a = 5.349 Å), and is 10.7 Å thick, with its lowest 50% of atoms held and Si outermost. In rev-vdW-DF2 it had the lowest surface energy of 18 endings of 9 low-index faces that aren't polar, each in its smallest cell, at chemical potentials midway between those of the film's equilibria with its two neighbouring solids. In rev-vdW-DF2's tests of this slab with Cl, CO and an adatom, a finer k-mesh than the energies' moved an energy of adsorption by up to 0.02 eV (1.6%), a wider cell (where the site was the same) by 0.01 eV (1.2%), and more held layers by 0.09 eV (7.5%), where the percentages are of those energies' mean size.", "method": "Plane-wave PAW DFT in our DFT code. rev-vdW-DF2 made the structures and vibrations, from starts that learned potentials proposed, and r²SCAN+rVV10, optB88-vdW and RPBE are single points on those structures. optB88-vdW is close kin to rev-vdW-DF2, so their agreement shows little, and RPBE has no dispersion, so it binds large fragments too weakly. A star marks what is adsorbed. Each fragment is alone in its cell on a clean face, where a film that grows is crowded and rough. Energies are electronic, with no zero-point energy unless they say so. The slab is Co36Si72, with its lowest 54 atoms held, in a cell of 1.12 nm² by 27.5 Å, with a dipole correction. Its k-mesh is 2×2 shifted for structures and 3×3 shifted for energies, which are extrapolated from a Gaussian smearing of 0.2 eV. Each energy had a search for lower electronic states. rev-vdW-DF2's also tested for a magnet, and the other methods have spin only where it found one. Wavenumbers are with the slab held still, so by the reduced mass the stretch of a bond to one of its atoms is too low, by up to about half where that atom is much the lighter. Reactants and products are each at their lowest found, and apart, from runs that aren't among those timed here. Atoms count as bonded within 1.22 times the sum of their covalent radii plus 0.1 Å, and hollows of different stacking aren't told apart.", "search": "The learned potential PET-MAD began 18 scans and 40 guesses with the bonds half made, and refined the lowest, which it also tried at 24 other places. Another learned potential climbed from 32 copies of the lowest tops. DFT tried 2 of the lowest paths, and a lower one may exist. Moves between sites and conformers are taken to be faster than the step. One calculator jumped between all these structures, which is the likely cause of any warning on its trajectory's energy.", "known_errors": ["Against 15 barriers of small molecules on Ru, Rh, Ir and NiAl, derived from measurements (three are those of functionals that match molecular beams, one of them RPBE), the mean absolute error was 0.41 eV (46% of the mean size) in rev-vdW-DF2, 0.50 (55%) in r²SCAN+rVV10, 0.35 (39%) in optB88-vdW and 0.16 (18%) in RPBE. On average rev-vdW-DF2 put the 7 from the gas 0.56 eV (77%) too low, the 5 splittings on the surface 0.29 eV (31%) too low and the 3 recombinations 0.28 eV (22%) too high. In rev-vdW-DF2, 29 differences between them of over 0.2 eV (0.87 on average) were 58% off, and 86% had the right sign. So rev-vdW-DF2 missed our pass mark (0.2 eV and 25%, with differences under 50% off and 85% right in sign). RPBE met it. Trends between faces are barely tested. No measured case had a halogen, a precursor or a large ligand, or was on Mo or a silicide.", "In all 26 whole reactions that were checked against tabulated enthalpies (of metal halides, carbonyls and RuO₄), all four methods put the way from the gaseous precursor to the film too far uphill, by a mean 1.6 to 1.9 eV a molecule (47% to 57% of the mean size). Their spread doesn't show this error, and how it's shared among the steps is unknown.", "A random 162 steps were searched again on PET-MAD alone, about three times as hard and from another seed. In rev-vdW-DF2 its top was over 0.1 eV lower (about 14% of a typical barrier) in 24, and that much higher in 11. Only 10 of the lower ones were converged saddles that lead to the products, and those were at most 0.5 eV lower.", "As a test of the program alone, VASP made r²SCAN+rVV10 single points on the same structures for 1099 steps of smaller fragments without spin. Its barriers differed from our DFT code's by a mean 0.004 eV (0.6% of their mean size), and by at most 0.03."], "outcome": "On the lowest proposed path DFT found no saddle, and its start relaxed straight to the products. The top is no stationary point: DFT relaxed it with its reacting coordinates held where PET-MAD's path was highest, and with springs on any other bond within the adsorbate that was about to part.", "rates": {"about": "By transition-state theory, at kT/h over the highest in free energy of the top and the two sides, with no tunnelling, diffusion or count of equivalent paths. Where two fragments meet, a constant is per site, and is to be multiplied by both coverages. The adsorbate's atoms vibrate harmonically on a rigid slab, with imaginary modes and those under 50 cm⁻¹ raised to that, which understates the entropy of what is loosely bound.", "°C": [200, 300, 400], "backward": {"rev-vdW-DF2_zero_point_change_to_the_top_eV": -0.01, "rev-vdW-DF2_prefactor_over_the_top_at_300_°C_per_s": "3.4e+12", "log10_rate_constant_per_s": {"rev-vdW-DF2": [3.9, 5.4, 6.5], "r²SCAN+rVV10": [2.8, 4.5, 5.7], "optB88-vdW": [4.1, 5.6, 6.6], "RPBE": [3.5, 5.1, 6.2], "range": [1.3, 1.1, 0.9], "range_without_RPBE": [1.3, 1.1, 0.9]}}}, "in_rev-vdW-DF2": {"apart": {"Co(CO)(NO)*": "Co to 3 Co and 4 Si; N to 1 Co and 1 Si; O to 1 Si", "CO*": "C to 1 Co"}, "along_the_path": {"top": {"eV_against_the_top_on_the_structures_mesh": 0.0, "parting_Co1–C2_Å": 1.77, "bonded": "Co to 3 Co and 4 Si; N to 1 Co and 1 Si; O to 1 Si"}, "after": {"eV_against_the_top_on_the_structures_mesh": -0.56, "parting_Co1–C2_Å": 2.89, "bonded": "Co to 3 Co and 4 Si; C to 1 Co; N to 1 Co and 1 Si; O to 1 Si"}}, "at_the_top": {"bonds_to_the_slab_Å": {"Co1–Si(s)": [2.42, 2.56, 2.67, 2.76], "Co1–Co(s)": [2.6, 2.71, 2.74], "N6–Si(s)": [1.81], "N6–Co(s)": [1.86], "O7–Si(s)": [1.81]}, "own_bonds_Å": {"Co1–C2": 1.77, "C2–O3": 1.16, "Co1–C4": 1.76, "C4–O5": 1.15, "Co1–N6": 2.06, "N6–O7": 1.42}, "bader_charge_e": -1.66, "bader_charges_e": {"Co1": 0.46, "C2": 0.85, "O3": -1.1, "C4": 0.93, "O5": -1.09, "N6": -0.87, "O7": -0.84}, "work_function_eV": {"clean": 5.15, "with_it": 5.3}, "d_band_centre_of_the_bonded_atoms_when_clean_eV": -1.26, "largest_move_of_a_slab_atom_Å": 0.38, "wavenumbers_cm-1": "11i 47 67 98 122 146 152 196 308 329 398 430 441 499 504 518 524 582 847 1955 2018", "structure_Å": "Co1 0.00 0.00 1.10; C2 -1.34 -0.68 2.04; O3 -2.04 -1.00 2.91; C4 0.64 1.06 2.35; O5 0.99 1.73 3.21; N6 1.17 -1.69 1.04; O7 2.38 -2.14 1.61; Si(s) -0.24 -0.03 -1.57; Co(s) -1.86 -1.22 -0.46; Co(s) 1.53 -1.11 -0.69; Co(s) -0.18 2.08 -0.68; Si(s) -0.15 -2.61 0.22; Si(s) -2.06 1.07 0.02; Si(s) 1.78 1.11 -0.10; Si(s) 3.50 -2.28 0.19"}}, "notes": ["Co(CO)2(NO)* has no energy, as it relaxed to Co(CO)(NO)* + CO*."], "run_times": ["a search for a fragment's poses with the learned potential PET-MAD (115 atoms): 1,880 s on 16 vCPUs (AMD EPYC).", "a search for a step's saddles with the learned potential PET-MAD (115 atoms): 2,797 s on 16 vCPUs (AMD EPYC).", "rev-vdW-DF2 search for a saddle and its ends in our DFT code, with the learned potential PET-MAD choosing the steps, 2 runs (115 atoms): 969 to 1,214 s each on 16 vCPUs (AMD EPYC).", "rev-vdW-DF2 relaxation of a slab in our DFT code (108 atoms): 32 s on 16 vCPUs (AMD EPYC).", "rev-vdW-DF2 single point on a slab in our DFT code, with a search for lower electronic states, 3 runs (108 to 115 atoms): 19 to 446 s each on 16 vCPUs (AMD EPYC).", "r²SCAN+rVV10 single point on a slab in our DFT code, with a search for lower electronic states, 2 runs (108 to 115 atoms): 115 to 247 s each on 16 vCPUs (AMD EPYC).", "optB88-vdW single point on a slab in our DFT code, with a search for lower electronic states, 2 runs (108 to 115 atoms): 45 to 104 s each on 16 vCPUs (AMD EPYC).", "RPBE single point on a slab in our DFT code, with a search for lower electronic states, 2 runs (108 to 115 atoms): 34 to 52 s each on 16 vCPUs (AMD EPYC).", "searches for saddles and their ends with a learned potential, and not DFT (115 atoms): 26 s on one shared H100.", "rev-vdW-DF2 force constants of an adsorbate by finite differences in our DFT code, 2 runs (115 atoms): 435 to 538 s each on 16 vCPUs (AMD EPYC)."]}